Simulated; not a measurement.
{"formula": "Cd3(BO3)2", "space_group": "Pnnm", "property": "phonon spectrum", "method": {"name": "harmonic phonons by finite displacements in r²SCAN", "program": "The DFT code for the forces and phonopy 4.13 for the interpolation, with our own scripts for the force constants and sums", "known_error": "In our tests of r²SCAN on insulators without moments, the highest optical frequency at Γ, without any longitudinal shift, was typically 1.3% from the measured one (91 crystals) and the entropy at 298 K 1.2% (62), with nine in ten within about 6 and 4%, but one soft polar mode was 30% too low."}, "notes": ["The force constants are from frozen waves at 8 distinct wavevectors, on a superlattice that is at least 9 Å across.", "The LO–TO splitting is from Born charges and ε∞ found by perturbation theory with r²SCAN.", "The optical frequencies at Γ are without the shift of the longitudinal modes.", "On a superlattice under 10 Å across the displacements may be off by 5% or more, since it has few of the long waves on which they rest.", "The sums over the modes are given whether or not the crystal survives to each temperature, and leave out anharmonicity and thermal expansion.", "An instability between the calculated wavevectors could be missed, as could a weak one to a uniform strain.", "The Debye temperature is that of a Debye spectrum with the same mean frequency, and can lie far from the usual one, which rests on the sound waves.", "The dispersion's lines are in the reciprocal axes of the conventional cell, and run from Γ up to the wave that doubles the primitive cell. A point with * is interpolated, which is least sure for the lowest branches, and can make a real mode imaginary. At ζ = 0 the longitudinal modes have their shift for that direction. On a superlattice under 10 Å across, a low mode with * can be off by half or more, as one was in our test of HfVGe.", "Wavevectors q are in the reciprocal axes of the conventional cell.", "The remaining notes are on the crystal's structure and ground state.", "The gap of an oxide of Zn, Cd, In or tetravalent Sn in r²SCAN is often half the real one."], "values": {"has_imaginary_modes": false, "highest_frequency_cm-1": 1353, "optical_frequencies_at_gamma_cm-1": [65, 77, 79, 82, 86, 89, 100, 109, 111, 118, 124, 141, 154, 158, 171, 181, 210, 216, 222, 228, 236, 237, 239, 251, 252, 252, 259, 270, 277, 281, 296, 311, 335, 336, 348, 354, 360, 362, 420, 546, 559, 562, 571, 608, 610, 629, 632, 696, 696, 757, 757, 894, 896, 908, 909, 1136, 1149, 1152, 1225, 1230, 1239, 1250, 1252], "highest_longitudinal_frequency_at_gamma_cm-1": 1353, "frequencies_at_zone_boundary_cm-1": {"q = (1/2, 1/2, 0)": [38, 38, 80, 80, 91, 91, 104, 104, 110, 110, 125, 125, 126, 126, 145, 145, 153, 153, 194, 194, 205, 205, 219, 219, 244, 244, 247, 247, 272, 272, 290, 290, 328, 328, 332, 332, 341, 341, 358, 358, 379, 379, 563, 563, 567, 567, 601, 601, 615, 615, 730, 730, 733, 733, 901, 901, 904, 904, 1162, 1162, 1179, 1179, 1268, 1268, 1297, 1297], "q = (0, 0, 1/2)": [38, 38, 50, 50, 71, 71, 101, 101, 104, 104, 117, 117, 118, 118, 139, 139, 161, 161, 195, 195, 219, 219, 235, 235, 244, 244, 255, 255, 272, 272, 278, 278, 303, 303, 318, 318, 343, 343, 351, 351, 401, 401, 554, 554, 566, 566, 609, 609, 631, 631, 696, 696, 757, 757, 895, 895, 909, 909, 1145, 1145, 1231, 1231, 1240, 1240, 1256, 1256], "q = (0, 1/2, 0)": [46, 46, 69, 69, 75, 75, 94, 94, 102, 102, 111, 111, 118, 118, 136, 136, 175, 175, 188, 188, 208, 208, 231, 231, 248, 248, 250, 250, 270, 270, 293, 293, 315, 315, 329, 329, 331, 331, 358, 358, 389, 389, 552, 552, 567, 567, 621, 621, 623, 623, 733, 733, 745, 745, 899, 899, 905, 905, 1140, 1140, 1199, 1199, 1228, 1228, 1247, 1247], "q = (1/2, 1/2, 1/2)": [48, 48, 80, 80, 92, 92, 105, 105, 117, 117, 123, 123, 125, 125, 136, 136, 148, 148, 198, 198, 204, 204, 212, 212, 244, 244, 253, 253, 272, 272, 290, 290, 330, 330, 333, 333, 340, 340, 349, 349, 387, 387, 562, 562, 566, 566, 601, 601, 615, 615, 730, 730, 733, 733, 900, 900, 904, 904, 1162, 1162, 1179, 1179, 1268, 1268, 1297, 1297], "q = (1/2, 0, 0)": [51, 51, 79, 79, 93, 93, 104, 104, 106, 106, 114, 114, 131, 131, 134, 134, 165, 165, 166, 166, 188, 188, 207, 207, 229, 229, 250, 250, 293, 293, 304, 304, 323, 323, 326, 326, 343, 343, 365, 365, 388, 388, 561, 561, 568, 568, 602, 602, 614, 614, 697, 697, 754, 754, 897, 897, 908, 908, 1151, 1151, 1191, 1191, 1245, 1245, 1334, 1334], "q = (0, 1/2, 1/2)": [52, 52, 78, 78, 82, 82, 95, 95, 104, 104, 110, 110, 123, 123, 144, 144, 158, 158, 197, 197, 224, 224, 231, 231, 242, 242, 244, 244, 272, 272, 302, 302, 304, 304, 324, 324, 330, 330, 357, 357, 392, 392, 557, 557, 563, 563, 621, 621, 623, 623, 736, 736, 739, 739, 899, 899, 905, 905, 1161, 1161, 1191, 1191, 1236, 1236, 1240, 1240], "q = (1/2, 0, 1/2)": [53, 53, 75, 75, 90, 90, 107, 107, 110, 110, 118, 118, 127, 127, 136, 136, 158, 158, 169, 169, 184, 184, 212, 212, 229, 229, 246, 246, 293, 293, 306, 306, 320, 320, 328, 328, 345, 345, 360, 360, 392, 392, 561, 561, 568, 568, 603, 603, 615, 615, 697, 697, 754, 754, 897, 897, 908, 908, 1163, 1163, 1178, 1178, 1245, 1245, 1333, 1333]}, "dispersion_cm-1": {"(ζ, 0, 0)": {"ζ = 0": [0, 0, 0, 65, 79, 80, 82, 86, 89, 100, 111, 113, 117, 124, 141, 154, 158, 171, 181, 210, 216, 222, 228, 236, 237, 239, 251, 252, 253, 270, 277, 281, 296, 311, 335, 336, 346, 348, 360, 362, 367, 420, 546, 559, 562, 571, 610, 610, 629, 632, 696, 700, 757, 757, 894, 896, 908, 909, 1136, 1149, 1152, 1225, 1239, 1250, 1252, 1353], "ζ = 1/4*": [46, 46, 61, 77, 83, 84, 90, 98, 105, 109, 111, 112, 114, 122, 140, 144, 156, 157, 181, 199, 203, 210, 218, 223, 231, 236, 248, 260, 269, 273, 288, 296, 303, 319, 327, 328, 344, 350, 365, 366, 368, 409, 555, 561, 563, 570, 606, 606, 617, 625, 697, 699, 755, 756, 896, 897, 908, 909, 1143, 1153, 1161, 1228, 1234, 1241, 1289, 1350], "ζ = 1/2": [51, 51, 79, 79, 93, 93, 104, 104, 106, 106, 114, 114, 131, 131, 134, 134, 165, 165, 166, 166, 188, 188, 207, 207, 229, 229, 250, 250, 293, 293, 304, 304, 323, 323, 326, 326, 343, 343, 365, 365, 388, 388, 561, 561, 568, 568, 602, 602, 614, 614, 697, 697, 754, 754, 897, 897, 908, 908, 1151, 1151, 1191, 1191, 1245, 1245, 1334, 1334]}, "(0, ζ, 0)": {"ζ = 0": [0, 0, 0, 65, 77, 79, 82, 86, 92, 100, 109, 111, 117, 124, 141, 158, 160, 171, 181, 210, 216, 222, 228, 236, 237, 239, 251, 252, 259, 270, 275, 281, 296, 311, 335, 336, 339, 354, 358, 360, 362, 420, 546, 559, 562, 571, 608, 613, 629, 632, 696, 737, 757, 757, 894, 896, 908, 909, 1136, 1149, 1152, 1225, 1230, 1239, 1252, 1262], "ζ = 1/4*": [27, 37, 53, 74, 79, 84, 88, 93, 93, 99, 100, 108, 112, 124, 131, 166, 167, 170, 177, 207, 214, 214, 218, 233, 245, 250, 254, 257, 258, 264, 274, 293, 303, 317, 326, 338, 340, 346, 355, 362, 364, 411, 548, 556, 564, 570, 614, 616, 627, 629, 708, 739, 751, 753, 896, 898, 907, 907, 1137, 1143, 1169, 1226, 1230, 1235, 1241, 1257], "ζ = 1/2": [46, 46, 69, 69, 75, 75, 94, 94, 102, 102, 111, 111, 118, 118, 136, 136, 175, 175, 188, 188, 208, 208, 231, 231, 248, 248, 250, 250, 270, 270, 293, 293, 315, 315, 329, 329, 331, 331, 358, 358, 389, 389, 552, 552, 567, 567, 621, 621, 623, 623, 733, 733, 745, 745, 899, 899, 905, 905, 1140, 1140, 1199, 1199, 1228, 1228, 1247, 1247]}, "(0, 0, ζ)": {"ζ = 0": [0, 0, 0, 65, 77, 79, 82, 89, 94, 100, 109, 111, 117, 124, 141, 154, 158, 171, 181, 210, 216, 228, 236, 237, 239, 250, 252, 252, 259, 270, 277, 281, 296, 311, 316, 335, 336, 348, 354, 360, 362, 423, 546, 559, 562, 572, 608, 610, 629, 632, 696, 696, 757, 757, 894, 896, 908, 909, 1136, 1152, 1225, 1230, 1239, 1250, 1252, 1258], "ζ = 1/4*": [19, 26, 51, 60, 68, 69, 94, 95, 97, 105, 108, 110, 119, 124, 139, 155, 165, 166, 174, 211, 213, 225, 236, 237, 239, 248, 253, 254, 263, 272, 277, 285, 293, 311, 313, 330, 338, 349, 349, 354, 380, 417, 548, 560, 561, 570, 609, 609, 630, 632, 696, 696, 757, 757, 894, 896, 908, 909, 1139, 1150, 1226, 1233, 1236, 1247, 1254, 1257], "ζ = 1/2": [38, 38, 50, 50, 71, 71, 101, 101, 104, 104, 117, 117, 118, 118, 139, 139, 161, 161, 195, 195, 219, 219, 235, 235, 244, 244, 255, 255, 272, 272, 278, 278, 303, 303, 318, 318, 343, 343, 351, 351, 401, 401, 554, 554, 566, 566, 609, 609, 631, 631, 696, 696, 757, 757, 895, 895, 909, 909, 1145, 1145, 1231, 1231, 1240, 1240, 1256, 1256]}}, "density_of_states": {"bin_width_cm-1": 100, "percent_of_modes": [11, 19, 18, 15, 1, 6, 7, 5, 3, 3, 0, 5, 6, 1]}, "mean_frequency_cm-1": 450, "mean_frequency_by_element_cm-1": {"Cd": 127, "B": 867, "O": 473}, "debye_temperature_of_the_mean_frequency_K": 863, "widest_gap_cm-1": 227, "branch_groups": [{"branches": 42, "range_cm-1": [0, 423], "kinetic_energy_percent": {"O": 51, "Cd": 43}}, {"branches": 4, "range_cm-1": [546, 572], "kinetic_energy_percent": {"O": 93}}, {"branches": 4, "range_cm-1": [601, 632], "kinetic_energy_percent": {"O": 89, "B": 11}}, {"branches": 4, "range_cm-1": [696, 757], "kinetic_energy_percent": {"B": 73, "O": 27}}, {"branches": 4, "range_cm-1": [894, 909], "kinetic_energy_percent": {"O": 99}}, {"branches": 8, "range_cm-1": [1136, 1353], "kinetic_energy_percent": {"B": 74, "O": 26}}], "zero_point_energy_meV_per_atom": 83.7, "vibrational_free_energy_meV_per_atom": {"50 K": 83, "100 K": 81, "200 K": 71, "298 K": 53, "600 K": -33, "1000 K": -199}, "vibrational_entropy_J_per_K_mol_atoms": {"50 K": 1.9, "100 K": 6.1, "200 K": 13.9, "298 K": 20.1, "600 K": 33.9, "1000 K": 45.6}, "isochoric_heat_capacity_J_per_K_mol_atoms": {"50 K": 3.8, "100 K": 8.5, "200 K": 14.1, "298 K": 17.3, "600 K": 21.8, "1000 K": 23.6}, "isochoric_specific_heat_at_298_K_J_per_g_K": 0.417, "mean_on_site_force_constant_N_per_m": {"Cd": 141, "B": 574, "O": 292}, "rms_displacement_along_one_axis_at_298_K_Å": {"Cd": 0.091, "B": 0.079, "O": 0.09}, "rms_displacement_along_one_axis_at_0_K_Å": {"Cd": 0.039, "B": 0.053, "O": 0.058}, "rms_displacement_by_axis_at_298_K_Å": {"Cd": {"a": 0.087, "b": 0.083, "c": 0.102}, "B": {"a": 0.073, "b": 0.081, "c": 0.083}, "O": {"a": 0.082, "b": 0.099, "c": 0.089}}}, "structure": {"cell": {"a": 4.789, "b": 5.994, "c": 9.033}, "sites": [["Cd", "2a", 0, 0, 0], ["Cd", "4f", 0, 0.5, 0.1886], ["B", "4g", 0.4655, 0.2594, 0], ["O", "4g", 0.2576, 0.6803, 0], ["O", "8h", 0.1793, 0.7179, 0.3692]], "relaxed_in": "r²SCAN", "starting_structure": "a measured one from the Crystallography Open Database"}, "ground_state": {"method": "r²SCAN", "program": "dft", "energy_above_hull_meV_per_atom": 0, "magnetic_order": "none"}, "notes_on_the_results": {"notes": ["The zone's boundary is listed only where a wave doubles the cell. The softest mode there has 93% of its kinetic energy on Cd. Cd moves furthest."]}, "run_times": {"this_property": ["r²SCAN single point (22 atoms, 96 k-points): 23 s on 4 vCPUs (AMD EPYC).", "r²SCAN single point, 91 runs: from 9 s (22 atoms, 96 k-points) to 36 s (44 atoms, 48 k-points) on 16 vCPUs (AMD EPYC), summing to 38 min.", "r²SCAN DFPT permittivity and Born charges with their ground state (22 atoms, 72 k-points, further k-points of its own for the field's response): 31 s on 16 vCPUs (AMD EPYC).", "phonopy, phonon spectrum and thermal properties from given force constants (22 atoms): 7 s on 4 vCPUs (Intel Xeon).", "phonopy, phonon density of states from given force constants (22 atoms): 2 s on 4 vCPUs (Intel Xeon).", "phonopy, phonon dispersion from given force constants (22 atoms): 2 s on 4 vCPUs (Intel Xeon).", "Together these used 10 vCPU-hours."]}}